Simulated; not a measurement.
{"series": "Defects between the atoms in In2O3, at a charge of +3, as scatterers of heat", "what_changes": "the guest", "about": "These values are gathered from the members' own records, and the series may have further members that aren't given here. A pair of members is compared in the methods that have both. The methods disagree on it if two put it in opposite orders, each by more than any stated margin, and it's otherwise too close to tell if one is within that margin. Signs are counted likewise. A percentage is null where the mean size is within the margin. Agreement between methods doesn't show that they're right.", "quantities": [{"quantity": "the thermal resistivity that 1e20 defects per cm³ add at 300 K, in m K/kW", "methods_and_checks": ["Each value is from VASP's force constants in that method, our T-matrix for one defect, and phono3py's Boltzmann equation, with our own sum over the three lowest branches. HSE06 and PBEsol take part of their force constants from r²SCAN, so the three aren't independent. Scattering by free carriers is left out, and for dopants that give them the measured added resistivity is typically four times r²SCAN's. For other impurities r²SCAN's is typically off by a factor of 1.6, either way. Both missed our pass mark of 1.5. Defects nearly always lower the conductivity, so the tally of signs says little here."], "members": [{"member": "B", "r²SCAN": 30.3, "HSE06": 30.5, "PBEsol": 34.0}, {"member": "N", "note": "It's rough in HSE06 and PBEsol, for a reason that its own record gives.", "HSE06": 27.8, "PBEsol": 36.7}, {"member": "Al", "r²SCAN": 43.1, "HSE06": 45.1, "PBEsol": 48.8}, {"member": "Fe", "note": "It's rough in PBEsol, for a reason that its own record gives.", "r²SCAN": 74.6, "HSE06": 69.0, "PBEsol": 94.7}, {"member": "As", "note": "It's rough in every method, for a reason that its own record gives.", "r²SCAN": 126.0, "HSE06": 142.0, "PBEsol": 125.0}], "agreement": {"all methods": {"on_each_member's_sign": {"agree": 5, "disagree": 0}, "on_each_pair's_order": {"agree": 9, "disagree": 1}}, "PBEsol against HSE06": {"on_each_member's_sign": {"agree": 5, "disagree": 0}, "on_each_pair's_order": {"agree": 9, "disagree": 1}, "mean_difference": 4.96, "mean_absolute_difference_as_percent_of_the_mean_size": 18.7, "mean_absolute_difference_in_changes_between_members_as_percent_of_their_mean_size": 34.0}, "r²SCAN against HSE06": {"on_each_member's_sign": {"agree": 4, "disagree": 0}, "on_each_pair's_order": {"agree": 6, "disagree": 0}, "mean_difference": -3.15, "mean_absolute_difference_as_percent_of_the_mean_size": 8.3, "mean_absolute_difference_in_changes_between_members_as_percent_of_their_mean_size": 18.6}}}, {"quantity": "the fall in the conductivity, as a mean over directions, at 300 K with 1e20 defects per cm³, in per cent", "methods_and_checks": ["Each value is from VASP's force constants in that method, our T-matrix for one defect, and phono3py's Boltzmann equation, with our own sum over the three lowest branches. HSE06 and PBEsol take part of their force constants from r²SCAN, so the three aren't independent. Scattering by free carriers is left out, and for dopants that give them the measured added resistivity is typically four times r²SCAN's. For other impurities r²SCAN's is typically off by a factor of 1.6, either way. Both missed our pass mark of 1.5. Defects nearly always lower the conductivity, so the tally of signs says little here."], "members": [{"member": "B", "r²SCAN": 28.1, "HSE06": 27.3, "PBEsol": 29.3}, {"member": "N", "note": "It's rough in HSE06 and PBEsol, for a reason that its own record gives.", "HSE06": 25.5, "PBEsol": 31.0}, {"member": "Al", "r²SCAN": 35.7, "HSE06": 35.6, "PBEsol": 37.3}, {"member": "Fe", "note": "It's rough in PBEsol, for a reason that its own record gives.", "r²SCAN": 49.0, "HSE06": 45.9, "PBEsol": 53.6}, {"member": "As", "note": "It's rough in every method, for a reason that its own record gives.", "r²SCAN": 61.9, "HSE06": 63.6, "PBEsol": 60.5}], "agreement": {"margin": 1.0, "all methods": {"on_each_member's_sign": {"agree": 5, "disagree": 0}, "on_each_pair's_order": {"agree": 9, "disagree": 1}}, "PBEsol against HSE06": {"on_each_member's_sign": {"agree": 5, "disagree": 0}, "on_each_pair's_order": {"agree": 9, "disagree": 1}, "mean_difference": 2.76, "mean_absolute_difference_as_percent_of_the_mean_size": 10.1, "mean_absolute_difference_in_changes_between_members_as_percent_of_their_mean_size": 26.8}, "r²SCAN against HSE06": {"on_each_member's_sign": {"agree": 4, "disagree": 0}, "on_each_pair's_order": {"agree": 6, "disagree": 0}, "mean_difference": 0.575, "mean_absolute_difference_as_percent_of_the_mean_size": 3.3, "mean_absolute_difference_in_changes_between_members_as_percent_of_their_mean_size": 12.7}}}]}